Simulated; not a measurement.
{"series": "Responses to fields and strains: AlN with 3 X on cation sites and 1 cation vacancy, in a cell of 48 formula units, as a film at +2% strain", "what_changes": "the element X", "about": "These values are gathered from the members' own records, and the series may have further members that aren't given here. A pair of members is compared in the methods that have both. The methods disagree on it if two put it in opposite orders, each by more than any stated margin, and it's otherwise too close to tell if one is within that margin. Signs are counted likewise. A percentage is null where the mean size is within the margin. Agreement between methods doesn't show that they're right.", "quantities": [{"quantity": "the wurtzite phase's static permittivity along c", "methods_and_checks": ["DFT, for one domain at 0 K, from structures that the learned potential PET-MAD proposed. Each functional has its own relaxations. Against measurements, the static permittivity of stress-free cells in r²SCAN+rVV10 had errors of −35 to +15% (9 values) in AlN and its alloys."], "members": [{"member": "Hf", "r²SCAN+rVV10": 10.62, "r²SCAN": 10.58, "PBEsol": 11.49, "LDA": 11.23}, {"member": "Zr", "r²SCAN+rVV10": 12.12, "r²SCAN": 12.11, "PBEsol": 13.15, "LDA": 12.87}, {"member": "Si", "r²SCAN+rVV10": 9.73, "r²SCAN": 9.73, "PBEsol": 10.51, "LDA": 10.25}], "agreement": {"margin": 0.05, "all methods": {"on_each_member's_sign": {"agree": 3, "disagree": 0}, "on_each_pair's_order": {"agree": 3, "disagree": 0}}, "r²SCAN against r²SCAN+rVV10": {"on_each_member's_sign": {"agree": 3, "disagree": 0}, "on_each_pair's_order": {"agree": 3, "disagree": 0}, "mean_difference": -0.0167, "mean_absolute_difference_as_percent_of_the_mean_size": 0.2, "mean_absolute_difference_in_changes_between_members_as_percent_of_their_mean_size": 1.7}, "PBEsol against r²SCAN+rVV10": {"on_each_member's_sign": {"agree": 3, "disagree": 0}, "on_each_pair's_order": {"agree": 3, "disagree": 0}, "mean_difference": 0.893, "mean_absolute_difference_as_percent_of_the_mean_size": 8.3, "mean_absolute_difference_in_changes_between_members_as_percent_of_their_mean_size": 10.5}, "LDA against r²SCAN+rVV10": {"on_each_member's_sign": {"agree": 3, "disagree": 0}, "on_each_pair's_order": {"agree": 3, "disagree": 0}, "mean_difference": 0.627, "mean_absolute_difference_as_percent_of_the_mean_size": 5.8, "mean_absolute_difference_in_changes_between_members_as_percent_of_their_mean_size": 9.6}}}, {"quantity": "the wurtzite phase's e33, in C/m²", "methods_and_checks": ["DFT, for one domain at 0 K, from structures that the learned potential PET-MAD proposed. Each functional has its own relaxations. Against measurements, the constants e of stress-free cells in r²SCAN+rVV10 had errors of −13 to +24% (14 values) in AlN and its alloys."], "members": [{"member": "Hf", "r²SCAN+rVV10": 2.23, "r²SCAN": 2.15, "PBEsol": 2.38, "LDA": 2.47}, {"member": "Zr", "r²SCAN+rVV10": 2.47, "r²SCAN": 2.42, "PBEsol": 2.63, "LDA": 2.71}, {"member": "Si", "r²SCAN+rVV10": 1.91, "r²SCAN": 1.85, "PBEsol": 2.02, "LDA": 2.09}], "agreement": {"margin": 0.015, "all methods": {"on_each_member's_sign": {"agree": 3, "disagree": 0}, "on_each_pair's_order": {"agree": 3, "disagree": 0}}, "r²SCAN against r²SCAN+rVV10": {"on_each_member's_sign": {"agree": 3, "disagree": 0}, "on_each_pair's_order": {"agree": 3, "disagree": 0}, "mean_difference": -0.0633, "mean_absolute_difference_as_percent_of_the_mean_size": 2.9, "mean_absolute_difference_in_changes_between_members_as_percent_of_their_mean_size": 5.4}, "PBEsol against r²SCAN+rVV10": {"on_each_member's_sign": {"agree": 3, "disagree": 0}, "on_each_pair's_order": {"agree": 3, "disagree": 0}, "mean_difference": 0.14, "mean_absolute_difference_as_percent_of_the_mean_size": 6.4, "mean_absolute_difference_in_changes_between_members_as_percent_of_their_mean_size": 8.9}, "LDA against r²SCAN+rVV10": {"on_each_member's_sign": {"agree": 3, "disagree": 0}, "on_each_pair's_order": {"agree": 3, "disagree": 0}, "mean_difference": 0.22, "mean_absolute_difference_as_percent_of_the_mean_size": 10.0, "mean_absolute_difference_in_changes_between_members_as_percent_of_their_mean_size": 10.7}}}, {"quantity": "the wurtzite phase's d33 with its plane clamped, in pm/V", "methods_and_checks": ["DFT, for one domain at 0 K, from structures that the learned potential PET-MAD proposed. Each functional has its own relaxations. Against measurements, the constants d of stress-free cells in r²SCAN+rVV10 had errors of −22 to +28% (9 values) in AlN and its alloys."], "members": [{"member": "Hf", "r²SCAN+rVV10": 8.38, "r²SCAN": 7.98, "PBEsol": 10.05, "LDA": 10.06}, {"member": "Zr", "r²SCAN+rVV10": 9.32, "r²SCAN": 9.05, "PBEsol": 11.1, "LDA": 10.99}, {"member": "Si", "r²SCAN+rVV10": 6.05, "r²SCAN": 5.84, "PBEsol": 7.08, "LDA": 7.02}], "agreement": {"margin": 0.05, "all methods": {"on_each_member's_sign": {"agree": 3, "disagree": 0}, "on_each_pair's_order": {"agree": 3, "disagree": 0}}, "r²SCAN against r²SCAN+rVV10": {"on_each_member's_sign": {"agree": 3, "disagree": 0}, "on_each_pair's_order": {"agree": 3, "disagree": 0}, "mean_difference": -0.293, "mean_absolute_difference_as_percent_of_the_mean_size": 3.7, "mean_absolute_difference_in_changes_between_members_as_percent_of_their_mean_size": 5.8}, "PBEsol against r²SCAN+rVV10": {"on_each_member's_sign": {"agree": 3, "disagree": 0}, "on_each_pair's_order": {"agree": 3, "disagree": 0}, "mean_difference": 1.49, "mean_absolute_difference_as_percent_of_the_mean_size": 18.9, "mean_absolute_difference_in_changes_between_members_as_percent_of_their_mean_size": 22.9}, "LDA against r²SCAN+rVV10": {"on_each_member's_sign": {"agree": 3, "disagree": 0}, "on_each_pair's_order": {"agree": 3, "disagree": 0}, "mean_difference": 1.44, "mean_absolute_difference_as_percent_of_the_mean_size": 18.2, "mean_absolute_difference_in_changes_between_members_as_percent_of_their_mean_size": 21.7}}}, {"quantity": "the wurtzite phase's thickness coupling kt², in %", "methods_and_checks": ["DFT, for one domain at 0 K, from structures that the learned potential PET-MAD proposed. Each functional has its own relaxations. Against measurements, the coupling of stress-free cells in r²SCAN+rVV10 had errors of −4 to +94% (7 values) in AlN and its alloys."], "members": [{"member": "Hf", "r²SCAN+rVV10": 16.6, "r²SCAN": 15.5, "PBEsol": 19.0, "LDA": 20.0}, {"member": "Zr", "r²SCAN+rVV10": 17.7, "r²SCAN": 16.9, "PBEsol": 20.0, "LDA": 20.7}, {"member": "Si", "r²SCAN+rVV10": 11.8, "r²SCAN": 11.1, "PBEsol": 13.3, "LDA": 13.9}], "agreement": {"margin": 0.15, "all methods": {"on_each_member's_sign": {"agree": 3, "disagree": 0}, "on_each_pair's_order": {"agree": 3, "disagree": 0}}, "r²SCAN against r²SCAN+rVV10": {"on_each_member's_sign": {"agree": 3, "disagree": 0}, "on_each_pair's_order": {"agree": 3, "disagree": 0}, "mean_difference": -0.867, "mean_absolute_difference_as_percent_of_the_mean_size": 5.6, "mean_absolute_difference_in_changes_between_members_as_percent_of_their_mean_size": 6.8}, "PBEsol against r²SCAN+rVV10": {"on_each_member's_sign": {"agree": 3, "disagree": 0}, "on_each_pair's_order": {"agree": 3, "disagree": 0}, "mean_difference": 2.07, "mean_absolute_difference_as_percent_of_the_mean_size": 13.4, "mean_absolute_difference_in_changes_between_members_as_percent_of_their_mean_size": 15.3}, "LDA against r²SCAN+rVV10": {"on_each_member's_sign": {"agree": 3, "disagree": 0}, "on_each_pair's_order": {"agree": 3, "disagree": 0}, "mean_difference": 2.83, "mean_absolute_difference_as_percent_of_the_mean_size": 18.4, "mean_absolute_difference_in_changes_between_members_as_percent_of_their_mean_size": 22.0}}}, {"quantity": "the wurtzite phase's C33, in GPa", "methods_and_checks": ["DFT, for one domain at 0 K, from structures that the learned potential PET-MAD proposed. Each functional has its own relaxations. Against measurements, the stiffness of stress-free cells in r²SCAN+rVV10 had errors of −16 to +14% (19 values) in AlN and its alloys."], "members": [{"member": "Hf", "r²SCAN+rVV10": 266.0, "r²SCAN": 269.0, "PBEsol": 237.0, "LDA": 245.0}, {"member": "Zr", "r²SCAN+rVV10": 266.0, "r²SCAN": 267.0, "PBEsol": 237.0, "LDA": 247.0}, {"member": "Si", "r²SCAN+rVV10": 316.0, "r²SCAN": 317.0, "PBEsol": 286.0, "LDA": 298.0}], "agreement": {"margin": 1.5, "all methods": {"on_each_member's_sign": {"agree": 3, "disagree": 0}, "on_each_pair's_order": {"agree": 2, "disagree": 1}}, "r²SCAN against r²SCAN+rVV10": {"on_each_member's_sign": {"agree": 3, "disagree": 0}, "on_each_pair's_order": {"agree": 2, "disagree": 0, "too_close_to_tell": 1}, "mean_difference": 1.67, "mean_absolute_difference_as_percent_of_the_mean_size": 0.6, "mean_absolute_difference_in_changes_between_members_as_percent_of_their_mean_size": 4.0}, "PBEsol against r²SCAN+rVV10": {"on_each_member's_sign": {"agree": 3, "disagree": 0}, "on_each_pair's_order": {"agree": 2, "disagree": 0, "too_close_to_tell": 1}, "mean_difference": -29.3, "mean_absolute_difference_as_percent_of_the_mean_size": 10.4, "mean_absolute_difference_in_changes_between_members_as_percent_of_their_mean_size": 2.0}, "LDA against r²SCAN+rVV10": {"on_each_member's_sign": {"agree": 3, "disagree": 0}, "on_each_pair's_order": {"agree": 2, "disagree": 0, "too_close_to_tell": 1}, "mean_difference": -19.3, "mean_absolute_difference_as_percent_of_the_mean_size": 6.8, "mean_absolute_difference_in_changes_between_members_as_percent_of_their_mean_size": 6.0}}}]}